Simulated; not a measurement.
{"formula": "Be5Te3Se2", "space_group": "I-4m2", "property": "point defect", "of": {"defect": "interstitial H"}, "method": {"name": "DD-RSH-CAM supercell at one k-point, with the atoms held where r²SCAN left them after a search in PBEsol, and corrected for its size", "program": "VASP 6.6.1, with our DFT code for the band gap and the permittivities, and pydefect 0.10.1 for the correction", "known_error": "Hydrogen's levels were 0.13 eV from measured ones on average in eight semiconductors."}, "notes": ["Charges from +1 to −1 were calculated, in a supercell of 90 atoms whose images lie 11.6 Å apart. There, at one mean-value k-point, away from Γ, VASP relaxed eleven defect structures with PBEsol, and then, with r²SCAN, the best at each charge that the defect held. A relaxation stops, often at its first step in the second functional, once it is predicted to gain under 4 meV more in the first or 8 meV in the second, and that gain is counted. One that runs out of steps may have up to 50 meV left. The size correction (after Kumagai and Oba) uses a static permittivity of 8.0 to 8.2 by axis.", "VASP then ran DD-RSH-CAM on four of the defect's structures and on the perfect cell, with the atoms held. Those are the states that were stable in r²SCAN or might become so, and the hybrid hasn't tested any other charge. The valence-band top is the perfect cell's highest level, moved by r²SCAN's step from its k-point to the true top, and the gap of 3.0 eV is DD-RSH-CAM's by our DFT code. These values leave out spin–orbit coupling, which narrows the ground state's gap by 0.27 eV. DD-RSH-CAM's share of exact exchange falls from 100% at short range to 16% at long range, which is the inverse of the crystal's electronic permittivity, and is half way between at 0.4 Å.", "Only its likeliest places were calculated, so a lower one may have been missed. Only the nearest neighbours are listed, so longer bonds may be left out.", "The remaining notes are on the crystal's structure and ground state.", "The gap in r²SCAN is typically 20 to 30% too narrow, by our tests.", "With spin–orbit coupling a gap in r²SCAN is usually too narrow, so it needn't be nearer the real one than the gap without."], "structure": {"cell": {"a": 3.871, "c": 27.197}, "sites": [["Be", "2a", 0, 0, 0], ["Be", "4e", 0, 0, 0.1968], ["Be", "4e", 0, 0, 0.4098], ["Te", "2c", 0, 0.5, 0.25], ["Te", "4f", 0, 0.5, 0.6437], ["Se", "4f", 0, 0.5, 0.0451]], "relaxed_in": "r²SCAN", "starting_structure": "a calculated one, made by putting other elements into a structure from the Materials Project or the Crystallography Open Database and relaxing it with the learned potential PET-OMat"}, "values": {"host_band_gap_eV": 2.96, "stable_charges": [1, -1], "transition_levels": [{"charges": "+1/-1", "above_valence_band_eV": 1.11, "below_conduction_band_eV": 1.85}]}, "ground_state": {"method": "r²SCAN", "program": "our DFT code", "energy_above_hull_meV_per_atom": 34, "magnetic_order": "none"}, "notes_on_the_results": {"notes": ["As the Fermi level rises through the gap, the defect's charge goes from +1 to −1. (+1/−1) lies 1.11 eV above the valence-band top and 1.85 eV below the conduction-band bottom. It takes more than one electron at once (negative U), and there the charge 0 lies 0.49 eV higher.", "Counting from the valence-band top, the study from r²SCAN's energies, in HSE06's gap of 2.7 eV, has (+1/−1) at 0.87 eV. That puts (+1/−1) 1.78 eV below HSE06's conduction-band bottom.", "At a charge of +1, it has 1 Se at 1.51 Å, and one Be atom has moved 0.8 Å away from it. At a charge of −1, it has 2 Be at 1.40 to 1.49 Å, and one Be atom has moved 0.9 Å towards it."]}, "run_times": {"this_property": ["Our DFT code, r²SCAN DFPT permittivity and Born charges with their ground state (10 atoms, 81 k-points, further k-points of its own for the field's response): 16 s on 16 vCPUs (AMD EPYC).", "Our DFT code, RPA@r²SCAN dielectric matrix at one q-point with its ground state (10 atoms, 9 k-points, 850 empty bands, 150 eV screening cutoff): 33 s on 16 vCPUs (AMD EPYC).", "Our DFT code, DD-RSH-CAM single point (10 atoms, 49 k-points): 44 s on 16 vCPUs (AMD EPYC).", "Our DFT code, DD-RSH-CAM's screened stand-in single point with band energies (10 atoms, 49 k-points, bands at 3 k-points): 72 s on 16 vCPUs (AMD EPYC).", "Our DFT code, r²SCAN single point (10 atoms, 49 k-points): 9 s on 4 vCPUs (AMD EPYC).", "Our DFT code, HSE06 single point with band energies (10 atoms, 49 k-points, bands at 3 k-points): 67 s on 16 vCPUs (AMD EPYC).", "Our DFT code, r²SCAN single point with band energies (10 atoms, 144 k-points, bands at 4 k-points): 11 s on 4 vCPUs (AMD EPYC).", "Our DFT code, r²SCAN DFPT Γ-point phonons, permittivity and Born charges with their ground state (10 atoms, 81 k-points, further k-points of its own for the field's response): 34 s on 16 vCPUs (AMD EPYC).", "pydefect, finite-size charge corrections, 20 runs: 2 to 6 s each on 4 vCPUs (AMD EPYC), summing to 59 s.", "Its runs, timed or not, include those on the perfect crystal, and the semilocal search for the defect's structures."]}}